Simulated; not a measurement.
{"formula": "MgHfPt6", "space_group": "P4/mmm", "property": "surface energy and work function", "of": {"face": "(1 0 0)", "terminations": ["MgHfPt2, with 4 Pt at 1.99 Å beneath it as cut", "4 Pt, with MgHfPt2 at 1.99 Å beneath it as cut"]}, "method": {"name": "r²SCAN on a slab", "program": "dft", "known_error": "In our r²SCAN tests, work functions were 0.2 eV too low on average and up to 0.7 (37 faces of 16 crystals), and five elements' mean surface energies within 21% of measurement; compounds' are untested."}, "notes": ["The surface stress is rough: in our test on one face of a metal, it went from 0.8 to 1.9 N/m with the mesh and the thickness.", "The cut breaks 25.5 Pt–Pt (2.79 to 2.81 Å), 12.8 Hf–Pt (2.81 Å) and 12.8 Mg–Pt (2.79 to 2.81 Å) bonds per nm², for the two new faces together.", "The slab's two sides differ, so its energy and stress are their means, and any pair of numbers is in the order of the terminations.", "The slab is bare and stoichiometric. A learned potential (PET-OMat) chose its cut and starting positions, from which r²SCAN relaxed it, with its middle held. A reconstruction may have been missed, and no other thickness was tried.", "The values leave out spin–orbit coupling."], "structure": {"cell": {"a": 3.979, "c": 7.882}, "sites": [["Mg", "1a", 0, 0, 0], ["Hf", "1b", 0, 0, 0.5], ["Pt", "1c", 0.5, 0.5, 0], ["Pt", "1d", 0.5, 0.5, 0.5], ["Pt", "4i", 0, 0.5, 0.2484]], "relaxed_in": "r²SCAN", "starting_structure": "a calculated one from the Alexandria database", "slab": {"atoms": 24, "thickness_A": 11.9, "surface_cell": {"a": 3.98, "b": 7.88, "gamma": 90.0}}}, "values": {"mean_surface_energy_J_per_m2": 2.24, "work_function_eV": [4.6, 5.22], "mean_tensile_surface_stress_averaged_over_directions_N_per_m": 1.9, "outer_atoms_move_out_from_slab_middle_A": [{"Mg": 0.09, "Hf": -0.07, "Pt": -0.03}, {"Pt": -0.09}]}, "ground_state": {"method": "r²SCAN", "program": "dft", "energy_above_hull_meV_per_atom": 0, "magnetic_order": "none"}, "run_times": {"this_property": ["The learned potential PET-OMat, first guess at the structure, which DFT may not use (8 atoms): 10 s on 4 vCPUs (AMD EPYC).", "The learned potential PET-OMat, screening and relaxations of candidate slabs, 3 runs (at most 112 atoms): from 27 s (1 face) to 2.3 min (13 faces) on 16 vCPUs, summing to 3.2 min.", "r²SCAN relaxation in a fixed cell, 3 runs (cell with vacuum): from 25 s (16 atoms, 100 k-points, 4 steps) to 80 s (40 atoms, 28 k-points, 5 steps) on 16 vCPUs (Intel Xeon), summing to 2.6 min.", "r²SCAN single point, 2 runs (cell with vacuum): 50 s (24 atoms, 98 k-points) and 2.0 min (40 atoms, 60 k-points) on 16 vCPUs (Intel Xeon).", "r²SCAN single point, 4 runs: from 37 s (8 atoms, 1,764 k-points) to 2.8 min (8 atoms, 1,740 k-points) on 4 vCPUs (Intel Xeon), summing to 5.9 min.", "Together these used 2.7 vCPU-hours.", "These runs were for 3 cuts of its faces together."]}}